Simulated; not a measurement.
{"formula": "Y", "space_group": "P6_3/mmc", "property": "sound speeds, the Debye temperature, and rough estimates of the thermal conductivity", "method": {"name": "Christoffel's equation for sound, starting from the crystal as relaxed in r²SCAN", "program": "dft", "run_in": "r²SCAN", "by_quantity": ["Debye temperature, longitudinal speed of sound, transverse speed of sound: r²SCAN, from the elastic constants"], "in_general": "The elastic constants, from strained cells in the ground state's own method, give the speeds and the Debye temperature. Cahill's model gives the conductivity of a glass, and Slack's formula a rough one for the crystal, with no scattering calculated and the anharmonicity guessed from Poisson's ratio. In our test on 51 measured crystals, with r²SCAN's elastic constants, Slack's was typically off by a factor of 2.6, either way. The ground state's own program gives the stresses. Our own scripts fit the elastic constants to them, and apply the published formulas."}, "structure": {"cell": {"a": 3.641, "c": 5.879}, "sites": [["Y", "2c", "1/3", "2/3", 0.25]], "relaxed_in": "r²SCAN", "starting_structure": "a measured one from the Crystallography Open Database"}, "values": {"longitudinal_sound_speed_of_a_polycrystal_in_km/s": 4.26, "shear_sound_speed_of_a_polycrystal_in_km/s": 2.55, "Debye_mean_of_the_sound_speeds_in_km/s": 2.82, "highest_sound_speed_in_any_direction_in_km/s": 4.35, "lowest_sound_speed_in_any_direction_in_km/s": 2.48, "acoustic_impedance_of_a_polycrystal_in_MRayl": 18.6, "Debye_temperature_from_the_elastic_constants_in_K": 260, "least_lattice_thermal_conductivity_at_300_K_by_Cahill's_model_in_W/(m_K)": 0.48, "lattice_thermal_conductivity_at_300_K_by_Slack's_formula_in_W/(m_K)": null}, "notes_on_the_results": {"notes": ["Sound, from the elastic constants by the DFT code's r²SCAN: in a polycrystal 4.26 km/s lengthwise and 2.55 in shear, from a bulk modulus of 41.5 GPa, a shear modulus of 28.5 GPa and a density of 4.38 g/cm³. Its acoustic impedance is 18.6 MRayl.", "The three waves' speeds in km/s are 4.35, 2.49 and 2.48 along a; 4.34, 2.49 and 2.49 along c. Over all directions they range from 2.48 to 4.35.", "Debye temperature: 260 K, from a mean speed of 2.82 km/s, which is over the single crystal's directions and weights the slowest waves most.", "Cahill's model gives 0.48 W/(m K) at 300 K for the conductivity that its lattice would have as a glass, which is roughly the least that it could have.", "In r²SCAN it is a metal, whose electrons carry and scatter heat, so Slack's estimate is left out."]}, "run_times": {"this_calculation": ["r²SCAN relaxation in a fixed cell for the elastic constants, 5 runs (2 atoms, 6,776 k-points, spin-polarised): from 9 s (1 step) to 87 s (4 steps) on 16 vCPUs, summing to 3.4 min."]}}